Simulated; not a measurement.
{"formula": "Ag3MnS4", "space_group": "I-42m", "property": "magnetic moments under pressure", "method": {"name": "r²SCAN, from cells of slightly less and more volume with the shape and atoms relaxed, at 0 K", "program": "dft", "known_error": "In our tests of r²SCAN on three strongly magnetic metals, the net moment's fall with pressure was within 12% of the measured one in two of them, but three times too small in YFe₂, and in 29 crystals whose d ln m/d ln V was 1 or more, another meta-GGA found no magnetic order in half, and typically differed by a factor of two in the rest."}, "notes": ["The remaining notes are on the crystal's structure and ground state.", "Without a U, r²SCAN can turn an insulating sulfide or selenide with moments into a metal, as r²SCAN did GaV₄S₈ in our tests, though most such metals had no gap in HSE06 either.", "r²SCAN can give a metal moments that are too large, or that the real one lacks, and can choose the wrong order."], "values": {"log_moment_slope_with_log_volume": 2.2, "hydrostatic_bulk_modulus_GPa": 60.6}, "structure": {"cell": {"a": 5.679, "c": 10.736}, "sites": [["Ag", "2a", 0, 0, 0], ["Ag", "4d", 0, 0.5, 0.25], ["Mn", "2b", 0, 0, 0.5], ["S", "8i", 0.2228, 0.2228, 0.3874]], "relaxed_in": "r²SCAN", "starting_structure": "a calculated one from the Alexandria database"}, "ground_state": {"method": "r²SCAN", "program": "dft", "energy_above_hull_meV_per_atom": 103, "magnetic_order": "ferromagnetic"}, "notes_on_the_results": {"notes": ["With 2% less and more volume (steps of 0.02 in ln V), and the shape and atoms relaxed, in the same magnetic order, the pressure changes by +1.27 and −1.15 GPa, which is a bulk modulus of 60.6 GPa. Each 1% of volume changes a by 0.13% and c by 0.73%.", "The integral of the spin density's size, which is 0.46 μB per atom, changes by −4.00% when squeezed and by +4.79% when stretched, so d ln m/d ln V is 2.20. The net moment doesn't change."]}, "run_times": {"this_property": ["r²SCAN relaxation in a fixed cell, 5 runs (8 atoms, 600 k-points, spin-polarised): from 17 s (1 step) to 28 s (3 steps) on 16 vCPUs (AMD EPYC), summing to 2.0 min."]}}